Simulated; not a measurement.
{"formula": "Sc2RuZn4", "space_group": "P4/nmm", "property": "Mössbauer parameters", "of": {"nucleus": "99Ru"}, "method": {"name": "r²SCAN", "program": "dft", "known_error": "In our tests its isomer shifts missed 11 measured ones by 0.06 mm/s on average, of a range of 1.9."}, "notes": ["The parameters are for atoms at rest. Velocities are for the γ ray of 89.4 keV. The coupling is eQVzz, for the excited level's tabulated quadrupole moment Q of +231 mb (Stone, IAEA, INDC(NDS)-0833, 2021).", "The isomer shift is against Ru metal, from the density at the nucleus by a straight line that is fitted to the measured shifts of 11 sites. Four of those are complex ions, which we calculated in salts of our own choice. We haven't compared this nucleus's calculated couplings with measured ones."], "values": {"sites": {"Ru": {"isomer_shift_mm_per_s": -0.36, "quadrupole_coupling_mm_per_s": 1.47, "Vzz_1e21_V_per_m2": 19.0, "asymmetry": 0, "Vzz_axis": "along c (towards a neighbouring Sc)"}}}, "structure": {"origin_choice": 2, "cell": {"a": 6.744, "c": 4.92}, "sites": [["Sc", "2a", 0.75, 0.25, 0], ["Sc", "2c", 0.25, 0.25, 0.2465], ["Ru", "2b", 0.75, 0.25, 0.5], ["Zn", "8j", 0.0592, 0.0592, 0.7291]], "relaxed_in": "r²SCAN", "starting_structure": "a guess, made by putting other elements into another crystal's structure, and relaxing or resizing it with learned potentials"}, "ground_state": {"method": "r²SCAN", "program": "dft", "energy_above_hull_meV_per_atom": 0, "magnetic_order": "none"}, "notes_on_the_results": {"notes": ["By Löwdin's projections, Ru's d orbitals hold 7.89 electrons, and dxy + dx²−y² − (dxz + dyz)/2 − dz² is −0.13, with z along the axis of Vzz. These counts move charge from anions to cations, so they compare only between sites with like neighbours, and to about 0.03 electron. A positive imbalance makes Vzz more positive, but uneven p orbitals, which aren't counted, often outweigh it."]}, "run_times": {"this_property": ["r²SCAN single point with electric field gradients (14 atoms, 882 k-points): 14 s on 16 vCPUs (AMD EPYC).", "r²SCAN single point with electric field gradients (14 atoms, 384 k-points): 27 s on 4 vCPUs (AMD EPYC).", "r²SCAN single point (14 atoms, 384 k-points): 39 s on 4 vCPUs (AMD EPYC).", "Together these used 8.1 vCPU-minutes."]}}